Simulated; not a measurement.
{"formula": "Mg3TeO6", "space_group": "R3", "property": "point defect", "of": {"defect": "interstitial Mg"}, "method": {"name": "HSE06 supercell at one k-point, with the atoms held where r²SCAN left them after a search in PBEsol, and corrected for its size", "program": "VASP 6.6.1, with our DFT code for the band gap and the permittivities, and pydefect 0.10.1 for the correction"}, "notes": ["Charges from +2 to 0 were calculated, in a supercell of 80 atoms whose images lie 10.3 Å apart. There, at one mean-value k-point, away from Γ, VASP relaxed seven defect structures with PBEsol, and then, with r²SCAN, the best at each charge that the defect held. A relaxation stops, often at its first step in the second functional, once it is predicted to gain under 4 meV more in the first or 8 meV in the second, and that gain is counted. One that runs out of steps may have up to 50 meV left. The size correction (after Kumagai and Oba) uses a static permittivity of 8.3 to 10.4 by axis.", "VASP then ran HSE06 on three of the defect's structures and on the perfect cell, with the atoms held. Those are the states that were stable in r²SCAN or might become so, and the hybrid hasn't tested any other charge. The valence-band top is the perfect cell's highest level, moved by r²SCAN's step from its k-point to the true top, and the gap of 5.0 eV is HSE06's by our DFT code. These values leave out spin–orbit coupling, which hardly changes the ground state's gap.", "Only its likeliest places were calculated, so a lower one may have been missed. Only the nearest neighbours are listed, so longer bonds may be left out.", "The remaining notes are on the crystal's structure and ground state.", "The gap in r²SCAN is typically 20 to 30% too narrow, by our tests."], "caution": "Some of these results are doubtful; see the notes after them.", "structure": {"cell": {"a": 5.146, "c": 13.839}, "sites": [["Mg", "3a", 0, 0, 0], ["Mg", "3a", 0, 0, 0.2104], ["Mg", "3a", 0, 0, 0.4938], ["Te", "3a", 0, 0, 0.6991], ["O", "9b", 0.0352, 0.6983, 0.7698], ["O", "9b", 0.0451, 0.372, 0.2761]], "relaxed_in": "r²SCAN", "starting_structure": "a calculated one from the Open Quantum Materials Database"}, "values": {"host_band_gap_eV": 5.04, "stable_charges": [2, 0], "further_charges_may_be_stable": true, "transition_levels": [{"charges": "+2/0", "above_valence_band_eV": 3.83, "below_conduction_band_eV": 1.21}]}, "ground_state": {"method": "r²SCAN", "program": "our DFT code", "energy_above_hull_meV_per_atom": 10, "magnetic_order": "none"}, "notes_on_the_results": {"notes": ["As the Fermi level rises through the gap, the defect's charge goes from +2 to 0. (+2/0) lies 3.83 eV above the valence-band top and 1.21 eV below the conduction-band bottom. It takes more than one electron at once (negative U), and there the charge +1 lies 0.19 eV higher. No negative state was found to be stable in the gap.", "Counting from the valence-band top, the study from r²SCAN's energies, in the same gap, has (+2/0) at 3.89 eV.", "At a charge of +2, it has 6 O at 2.02 to 2.06 Å and 1 Mg at 2.35 Å. At a charge of 0, it has 6 O at 2.07 to 2.12 Å and 1 Mg at 2.45 Å.", "No run was made at a negative charge, since the search stops where PBEsol shows no level of the defect's own for more electrons, so such a state isn't ruled out.", "HSE06 often makes so wide a gap too narrow, by a few tenths of an eV or, in the widest, by over 2 eV, so levels may lie further from one edge or both than is given, and one just inside the true gap may be missed.", "The remaining notes are on the crystal's structure and ground state.", "The crystal lies 10 meV per atom above another structure of this formula, one from the Materials Project in space group R-3."], "on_the_method": {"known_error": "This sort of defect wasn't checked systematically, but donors' levels deeper than 0.1 eV were 0.3 eV from measured ones on average, and anion vacancies' 0.5 eV."}}, "run_times": {"this_property": ["Our DFT code, r²SCAN single point (10 atoms, 98 k-points): 8 s on 4 vCPUs (Intel Xeon).", "Our DFT code, HSE06 single point with band energies (10 atoms, 4×4×4 k-mesh, bands at 2 k-points): 26 s on 16 vCPUs (Intel Xeon).", "Our DFT code, r²SCAN single point with band energies (10 atoms, 6×6×6 k-mesh, bands at 4 k-points): 10 s on 4 vCPUs (Intel Xeon).", "Our DFT code, r²SCAN DFPT Γ-point phonons, permittivity and Born charges with their ground state (10 atoms, 98 k-points, further k-points of its own for the field's response): 26 s on 16 vCPUs (Intel Xeon).", "pydefect, finite-size charge corrections, 9 runs: 2 to 3 s each on 4 vCPUs, summing to 19 s.", "Its runs, timed or not, include those on the perfect crystal, and the semilocal search for the defect's structures."]}}